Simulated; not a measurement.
{"film": "amorphous SnO₂", "guest": "Li", "charge": "+1", "method": "Plane-wave PAW DFT in our DFT code, at Γ, in fixed periodic cells with one added atom of the guest. Many starts were proposed by a learned potential, and r²SCAN found every structure here, with a cutoff of 330 eV, coarse grids and a held total spin. Energies are single points at those structures, with a free spin and the program's search for lower electronic states, in r²SCAN, r²SCAN+rVV10 and PBEsol at 570 eV, and in HSE06 and DD-PBE0 at 510 eV. (The cutoffs are smooth, and the program's warnings quote their upper ends, 10% higher.) Another method may prefer another site, spin or path than r²SCAN's. DD-PBE0 is PBE0 with 1/ε∞ of exact exchange, here 0.23. A full shell with a wide gap was tested for a magnetic state only in r²SCAN. There is no spin–orbit coupling, and no thermal or zero-point term. A cell's highest filled and lowest empty Kohn–Sham levels are given where they lie at the guest, shifted for its images, which can put them outside the gap.", "cells": "The film is modelled by 6 periodic cells, with no surface, which were chosen from 8 for a low energy and a wide gap. First the learned potential PET-MAD-S 1.6 quenched them from the melt at a median rate of about 60 K/ps, with springs to keep hot anions from pairing. r²SCAN, in an earlier build of our DFT code, then aged each by keeping whichever of over 100 local disturbances lowered it, and r²SCAN+rVV10 relaxed it to zero stress. This record uses 2 of them.", "check_against_measurements": "This film and charge haven't been checked. In the method's main check, which it missed, singly charged ions' barriers in SiO₂ and As₂Se₃ were about a quarter too low. Six looser comparisons were from 56% too low to 31% too high, and four disputed or doubtful measurements were missed by factors of 2 to 9.", "known_errors": "Cells' barriers scatter by a median 21% of their mean. A missed chain leaves a barrier too high, and a missed site too low. Searched twice as hard from another seed, 11 barriers under 2.8 eV moved by a mean of 7% (37% at worst). Higher ones are usually too high: 11 moved by a mean of 12% (39% at worst), mostly downwards. The RPA, at r²SCAN's structures, differed from 113 full shells' barriers by a mean of 4%, and VASP's r²SCAN from 14 barriers by 1%. In cells four times as large, 9 barriers at charge +1 moved by a mean of 1.4%, and 3 other saddles weren't found again. Real films have rarer and deeper traps, and other defects, than a few small cells do.", "film_alone": {"atoms_in_a_cell": {"O": 70, "Sn": 35}, "density_g_per_cm3": 6.86, "r²SCAN_permittivity_at_Γ_as_a_median_of_three_cells": {"static": 14.66, "optical": 4.26}, "gap_at_Γ_eV": {"r²SCAN": 1.22, "r²SCAN+rVV10": 1.19, "PBEsol": 0.62, "HSE06": 2.26, "DD-PBE0": 2.8}}, "definitions": "A cell's barrier is the highest top on the lowest chain of hops found that takes the guest from its lowest site to a site at least 10 Å away, and counts from the lowest site. The search, in r²SCAN, pulled the guest from the low sites in many directions, ran elastic bands between some of them, converged the saddles that mattered, and relaxed to both sides of each. The other methods were run only at the first site and r²SCAN's one or two highest tops, so they can miss their own highest. It's that atom's own barrier, with no field and no other defect. The charge is the whole cell's, and the barrier has no correction for its images. The film's strain energy is that of its atoms as they stand, with the guest taken away, over the untouched film. Its lasting change compares the last site with the first, each emptied and relaxed. Two of the film's atoms count as bonded up to 0.33 Å over their covalent radii's sum, unless both are Si, Ge, B or P and they share two or more N, O or C neighbours. A bond is listed as broken or made only if their distance also changes by over 0.5 Å, and a metal's contacts with metals, Si or Ge aren't listed.", "this_charge's_mean_energy_over_the_stablest_at_mid-gap_eV": {"r²SCAN": 0.0, "HSE06": 0.0}, "methods_spread_percent_of_r²SCAN's": 15, "methods_agree_on_the_cells'_order": true, "rates": {"about": "log₁₀ of the rate a second of such a move, from each method's mean barrier, with an assumed prefactor of 10¹³ a second, no field, and the film and the charge unchanged. An error of 0.2 eV is 1.5 powers of ten at 400 °C.", "100 °C": {"r²SCAN": -11.3, "r²SCAN+rVV10": -11.7, "PBEsol": -12.4, "HSE06": -8.7, "DD-PBE0": -9.0, "r²SCAN's_slowest_and_fastest_cells": [-12.4, -10.2]}, "400 °C": {"r²SCAN": -0.5, "r²SCAN+rVV10": -0.7, "PBEsol": -1.1, "HSE06": 0.9, "DD-PBE0": 0.8, "r²SCAN's_slowest_and_fastest_cells": [-1.1, 0.1]}}, "by_cell": {"cell 1": {"search": "202 pulls and 14 bands met 54 sites and 11 converged saddles, in 4,768 force calls, of which the last 3,778 gained little or nothing.", "r²SCAN": {"lowest_site": {"film's_bonds_changed": "none", "neighbours_Å": "O 1.86, O 1.96, O 2.01, O 2.04", "guest's_Bader_charge_e": 0.9, "cell's_moment_μB": 0, "film's_strain_energy_eV": 0.48, "atoms_within_3.6_Å_of_the_guest_xyz": "O -0.98 0.49 1.50; O -1.25 0.10 -1.50; O 1.00 -1.72 0.28; O 1.39 0.64 -1.35; O 0.96 2.67 0.41; Sn 2.38 -1.18 -1.21; Sn -0.15 1.14 -2.74; O 2.27 -0.30 2.02; Sn -2.54 -0.70 1.62; Sn -0.50 2.52 1.81; Sn 2.74 2.01 -0.52; Sn 1.55 -2.11 2.28; O -3.20 -1.43 -0.17; O -1.86 2.97 0.36; Sn 0.23 -3.56 -0.37; Sn -2.65 -1.17 -2.12"}, "highest_top": {"distance_from_the_lowest_site_Å": 7.0, "film's_bonds_changed_since_then": {"made": {"Sn–O": 1}}, "neighbours_Å": "O 1.75, O 1.88, O 1.90", "guest's_Bader_charge_e": 0.88, "cell's_moment_μB": 0, "film's_strain_energy_eV": 1.06, "atoms_within_3.6_Å_of_the_guest_xyz": "O -1.60 0.51 0.50; O 1.62 -0.90 0.32; O 0.03 0.66 -1.78; Sn 1.76 -0.64 -1.68; O -0.80 -2.41 1.03; Sn -2.36 -1.32 0.62; Sn -1.03 2.17 1.40; O 0.93 1.75 1.99; Sn 1.80 -0.09 2.27; O 0.13 -1.76 -2.37; O 0.06 -0.67 2.93; O -0.31 3.11 -0.29; O -2.65 -1.06 -1.38; Sn -1.38 -0.45 -2.87; O 2.94 1.34 -0.33; Sn -0.97 2.71 -2.14"}, "hops": [{"top_eV": 0.68, "neighbours_at_the_top_Å": "O 1.75, O 1.83, O 1.90", "next_site_eV": 0.4, "neighbours_there_Å": "O 1.86, O 1.94, O 2.04, O 2.11", "guest_moves_Å": 3.2, "film's_largest_move_Å": 0.3}, {"top_eV": 1.1, "neighbours_at_the_top_Å": "O 1.92, O 2.02, O 2.02, O 2.13", "next_site_eV": 0.67, "neighbours_there_Å": "O 1.90, O 1.97, O 2.00, O 2.00, O 2.13", "guest_moves_Å": 3.1, "film's_largest_move_Å": 0.7}, {"top_eV": 1.72, "neighbours_at_the_top_Å": "O 1.75, O 1.88, O 1.90", "next_site_eV": 0.46, "neighbours_there_Å": "O 1.72, O 1.83, O 1.93, O 2.02", "guest_moves_Å": 6.3, "film's_largest_move_Å": 0.8, "lesser_sites_passed": 1}, {"top_eV": 1.46, "neighbours_at_the_top_Å": "O 1.85, O 2.08, O 2.10, O 2.23, O 2.27, O 2.44, Sn 2.55", "next_site_eV": 1.03, "neighbours_there_Å": "O 1.92, O 1.98, O 1.99, O 1.99, O 2.03", "guest_moves_Å": 3.3, "film's_largest_move_Å": 0.5}], "film's_bonds_changed_at_the_end": "none", "lasting_change_in_the_film_eV": 0.0}}, "cell 2": {"search": "378 pulls and 16 bands met 87 sites and 31 converged saddles, in 10,643 force calls, of which the last 3,846 gained little or nothing.", "r²SCAN": {"lowest_site": {"film's_bonds_changed": "none", "neighbours_Å": "O 1.90, O 1.95, O 1.98, O 2.25", "guest's_Bader_charge_e": 0.9, "cell's_moment_μB": 0, "film's_strain_energy_eV": 0.54, "atoms_within_3.6_Å_of_the_guest_xyz": "O 0.73 -0.75 -1.58; O -1.71 0.94 -0.01; O 1.14 0.53 1.52; O 0.53 -1.94 1.00; O 0.01 2.68 0.85; O -1.53 -0.29 2.40; O -0.11 1.95 -2.26; Sn 1.60 -2.38 -0.84; Sn -0.23 1.44 2.61; Sn -1.33 -2.21 1.73; O 2.52 1.61 -0.99; Sn 1.67 0.72 -2.58; Sn 2.17 -1.09 2.04; Sn -1.39 2.80 -0.59; O -2.61 -1.84 0.21; O 3.06 -1.22 0.22; Sn -3.34 0.02 -0.56; O -2.41 -0.17 -2.43"}, "highest_top": {"distance_from_the_lowest_site_Å": 10.2, "film's_bonds_changed_since_then": {"broken": {"Sn–O": 10}, "made": {"Sn–O": 9}}, "neighbours_Å": "O 1.70, O 1.76, O 2.12, O 2.50", "guest's_Bader_charge_e": 0.88, "cell's_moment_μB": 0, "film's_strain_energy_eV": 0.97, "atoms_within_3.6_Å_of_the_guest_xyz": "O 1.02 0.42 -1.29; O -1.56 0.38 0.72; O 0.65 -2.00 0.24; Sn -1.27 -1.31 1.70; O 0.48 -0.52 2.40; Sn 2.24 -1.10 -0.70; Sn -2.28 1.78 -0.43; O -0.74 -1.70 -2.34; O -2.55 0.42 -1.86; O 1.20 2.29 1.85; Sn 0.68 2.07 -2.41; O -0.79 2.88 -1.30; O -2.56 -2.13 0.47; O 3.27 -0.09 0.85; Sn 2.30 0.65 2.44"}, "hops": [{"top_eV": 1.68, "neighbours_at_the_top_Å": "O 1.78, O 1.85, O 1.90, O 2.00", "next_site_eV": 0.69, "neighbours_there_Å": "O 1.90, O 1.91, O 1.92, O 2.25", "guest_moves_Å": 3.3, "film's_largest_move_Å": 2.0, "lesser_sites_passed": 2}, {"top_eV": 1.61, "neighbours_at_the_top_Å": "O 1.71, O 1.83, O 1.85, O 2.12, Sn 2.39", "next_site_eV": 0.44, "neighbours_there_Å": "O 1.89, O 2.01, O 2.18, O 2.24, O 2.33, O 2.46, Sn 2.70", "guest_moves_Å": 4.5, "film's_largest_move_Å": 0.8, "lesser_sites_passed": 1}, {"top_eV": 1.76, "neighbours_at_the_top_Å": "O 1.74, O 1.79, O 2.05, O 2.41, O 2.45, Sn 2.62", "next_site_eV": 0.58, "neighbours_there_Å": "O 1.95, O 2.04, O 2.04, O 2.08, O 2.20, O 2.37", "guest_moves_Å": 6.3, "film's_largest_move_Å": 0.3, "lesser_sites_passed": 2}, {"top_eV": 1.67, "neighbours_at_the_top_Å": "O 1.78, O 1.87, O 1.88, O 2.32, O 2.45, Sn 2.53, Sn 2.70", "next_site_eV": 1.18, "neighbours_there_Å": "O 1.84, O 1.87, O 1.93, O 1.93, O 2.48", "guest_moves_Å": 3.4, "film's_largest_move_Å": 0.8, "lesser_sites_passed": 2}, {"top_eV": 1.4, "neighbours_at_the_top_Å": "O 1.73, O 1.80, O 1.96", "next_site_eV": 0.7, "neighbours_there_Å": "O 1.81, O 1.81, O 1.98, O 2.24, O 2.29", "guest_moves_Å": 2.0, "film's_largest_move_Å": 0.8}, {"top_eV": 1.88, "neighbours_at_the_top_Å": "O 1.70, O 1.76, O 2.12, O 2.50", "next_site_eV": 0.84, "neighbours_there_Å": "O 1.86, O 1.88, O 1.90, O 2.53", "guest_moves_Å": 2.6, "film's_largest_move_Å": 0.3}], "film's_bonds_changed_at_the_end": {"broken": {"Sn–O": 10}, "made": {"Sn–O": 6}}, "lasting_change_in_the_film_eV": -0.18}}}, "run_times": ["further relaxations at one charge, in r²SCAN at the searches' cutoff, in our DFT code, 2 runs (106 atoms): 1,413 to 1,520 s each on 8 vCPUs (AMD EPYC 9755).", "a stretch of the search for hops, in r²SCAN at the searches' cutoff, in our DFT code, 4 runs (106 atoms): 2,753 to 7,440 s each on 16 vCPUs (AMD EPYC, Intel Xeon, Intel Xeon 6975P-C).", "bands that could complete a lower chain, in r²SCAN at the searches' cutoff, in our DFT code, 2 runs (106 atoms): 21 to 40 s each on one H100.", "single points in r²SCAN, with the search for lower states, in our DFT code, 7 runs (105 to 106 atoms): 66 to 799 s each on 8 vCPUs (AMD EPYC, Intel Xeon).", "single points in r²SCAN, then r²SCAN+rVV10, then PBEsol, with the search for lower states, in our DFT code, 5 runs (106 atoms): 87 to 284 s each on 8 vCPUs (AMD EPYC, AMD EPYC 9755, Intel Xeon).", "single points in HSE06, then DD-PBE0, with the search for lower states, in our DFT code, 5 runs (106 atoms): 27 to 50 s each on one H100.", "relaxations of the film with the guest taken out, in r²SCAN at the searches' cutoff, in our DFT code, 2 runs (105 atoms): 182 to 247 s each on 4 vCPUs (AMD EPYC, Intel Xeon)."]}